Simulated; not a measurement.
{"formula": "RbMgH3", "space_group": "P6_3/mmc", "property": "Seebeck coefficient against doping and temperature", "of": {"carriers": "holes"}, "method": {"name": "Boltzmann equation at a constant relaxation time, on r²SCAN's bands with spin–orbit coupling", "program": "The DFT code and BoltzTraP2 26.3.1", "known_error": "In our only tests with gaps over 1 eV in r²SCAN, on three oxides and TiCoSb, whose gaps reach 2.2 eV, it fell short of all 14 measured coefficients, typically by a third. Our checks add no k-points between the lines that a note describes, so a value can occasionally be off by several times what they show, above all where many bands cross near an edge, as in a supercell."}, "notes": ["Each mass is that of one parabolic band with as many holes and the same conductivity or Seebeck coefficient.", "The values without an axis are for grains of all orientations side by side.", "While one sign of carrier conducts, the coefficient depends on how the relaxation time changes with energy, and not on its length. The second set of values has scattering in proportion to the density of states, which in doped crystals missed measurements by more, nearly always falling short, and sometimes had the wrong sign.", "The highest power factor is sought among the dopings of 10¹⁷ to 10²¹ per cm³ that give the coefficient the carriers' own sign, and leave the Fermi level within 0.5 eV of the gap.", "Doping only moves the Fermi level in the static crystal's bands, which is crude at 10²¹ per cm³. Phonon drag and polarons are left out, and whether the crystal can be so doped or so heated isn't calculated.", "The remaining notes are on the crystal's structure and ground state.", "The gap in r²SCAN is typically 20 to 30% too narrow, by our tests."], "structure": {"cell": {"a": 5.885, "c": 14.271}, "sites": [["Rb", "2b", 0, 0, 0.25], ["Rb", "4f", "1/3", "2/3", 0.0956], ["Mg", "2a", 0, 0, 0], ["Mg", "4f", "1/3", "2/3", 0.654], ["H", "6h", 0.5239, 0.0478, 0.25], ["H", "12k", 0.166, 0.332, 0.5798]], "relaxed_in": "r²SCAN", "starting_structure": "a calculated one from the Materials Project"}, "values": {"net_doping_per_cm3": [1e+18, 1e+19, 1e+20, 1e+21], "seebeck_coefficient_microvolt_per_K": {"300 K": [592, 394, 205, 65], "600 K": [681, 483, 287, 111], "900 K": [726, 528, 331, 142]}, "seebeck_coefficient_with_scattering_by_density_of_states_microvolt_per_K": {"300 K": [540, 343, 157, 26], "600 K": [625, 427, 232, 61], "900 K": [673, 475, 278, 94]}, "seebeck_coefficient_by_axis_microvolt_per_K": {"a": {"300 K": [590, 392, 202, 55], "600 K": [672, 474, 277, 96], "900 K": [714, 516, 318, 128]}, "c": {"300 K": [594, 397, 208, 77], "600 K": [694, 495, 301, 128], "900 K": [742, 543, 346, 157]}}, "conductivity_over_relaxation_time_1e18_per_ohm_m_s": {"300 K": [0.029, 0.29, 2.9, 24], "600 K": [0.026, 0.26, 2.5, 21], "900 K": [0.022, 0.21, 2.1, 18]}, "conductivity_over_relaxation_time_by_axis_1e18_per_ohm_m_s": {"a": {"300 K": [0.026, 0.26, 2.6, 21], "600 K": [0.022, 0.22, 2.2, 17], "900 K": [0.018, 0.18, 1.7, 14]}, "c": {"300 K": [0.035, 0.35, 3.4, 32], "600 K": [0.032, 0.32, 3.2, 30], "900 K": [0.029, 0.29, 2.9, 26]}}, "fermi_level_below_the_valence_band_top_eV": {"300 K": [-0.11, -0.05, 0.02, 0.15], "600 K": [-0.29, -0.17, -0.04, 0.13], "900 K": [-0.48, -0.3, -0.12, 0.1]}, "conductivity_mass_in_electron_masses": {"300 K": [0.96, 0.96, 0.98, 1.2], "600 K": [1.1, 1.1, 1.1, 1.3], "900 K": [1.3, 1.3, 1.3, 1.6]}, "seebeck_mass_in_electron_masses": {"300 K": [2.1, 2.1, 2.2, 2.2], "600 K": [2.1, 2.1, 2.1, 2.0], "900 K": [2.0, 2.0, 2.0, 1.9]}, "highest_power_factor_over_relaxation_time_1e10_W_per_m_K2_s": {"300 K": 13, "600 K": 30, "900 K": 39}, "doping_at_that_power_factor_per_cm3": {"300 K": 3e+20, "600 K": 5e+20, "900 K": 6e+20}, "seebeck_coefficient_at_that_power_factor_microvolt_per_K": {"300 K": 138, "600 K": 162, "900 K": 178}, "gap_of_these_bands_eV": 3.26}, "ground_state": {"method": "r²SCAN", "program": "dft", "energy_above_hull_meV_per_atom": 0, "magnetic_order": "none"}, "notes_on_the_results": {"notes": ["The bands have a gap of 3.26 eV, against a gap of 3.26 eV without spin–orbit coupling.", "The sums count the calculated bands' states within 1.2 eV of the band edges, with BoltzTraP2's limit on the Fermi function's argument (fd._FD_XMAX) set to 60. For the second set, our script finds the mean squared velocity at each energy in bins of 0.005 meV, on up to eight randomly shifted k-meshes.", "BoltzTraP2 interpolated the bands from 210 k-points that symmetry leaves distinct, and misses further points near the edges by about 1 meV. The crystal's lattice planes lie up to 14.3 Å apart, so each k-point near a band edge was put on a line of 12 across the zone, at right angles to those planes. As a check, the sums were repeated with lines of half as many, and with a Fourier series that is smoother from one line to the next, each time with other random shifts. That changes the given tables of Seebeck coefficients and conductivities by 3% or less, with a coefficient's size taken as at least 86 μV/K and at most 500."]}, "run_times": {"this_property": ["r²SCAN+SOC single point with band energies, 3 runs (30 atoms, 32 k-points): from 9 s (bands at 16 k-points) to 33 s (bands at 81 k-points) on 16 vCPUs (AMD EPYC), summing to 57 s.", "r²SCAN+SOC single point with band energies (30 atoms, 32 k-points, bands at 135 k-points): 50 s on 16 vCPUs (Intel Xeon).", "BoltzTraP2, band interpolation and Boltzmann transport, 3 runs (30 atoms, 9 bands): from 9 s to 9 s (both of those: 210 irreducible k-points) on 4 vCPUs (AMD EPYC), summing to 27 s.", "Together these used 30 vCPU-minutes."]}}